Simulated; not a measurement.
{"material": "amorphous Si₅₁Ca₄₉ oxide", "family": "silicate glasses and oxynitrides", "design": {"base": "Si", "second": "Ca", "second_percent": 49, "third": null, "third_percent": 0, "fourth": null, "fourth_percent": 0, "nitrogen": 0}, "nominal_atomic_percent": {"Ca": 19.52, "O": 60.16, "Si": 20.32}, "method": "The learned potential PET-MAD-S 1.6 cooled 6 melts of about 98 atoms (starting temperature 3700 to 4000 K) at 82 to 87 K/ps, with its pressure corrected to DFT's, to 45% of their starting temperature, and then to 300 K in a few ps. r²SCAN+rVV10 then relaxed each glass's atoms and volume at 0 K. Springs kept the hot anions from pairing. So fast a quench leaves more disorder than a real glass has, and the composition may really crystallise or unmix. VASP then calculated the cells in r²SCAN+rVV10 at one k-point, without spin. A learned potential proposes how the ions follow a strain or a field, and directions in which it slides are pinned. That can leave one cell's modulus a fifth too high. The moduli are Voigt's averages, an upper bound. Neighbours are counted within 1.32 times the cation's usual distance to its three nearest anions, and their means are over the cations. The mean bond length averages each kind of bond's median. The formation energy is from the elements' crystals and molecules, with no correction. The electrons' responses are plain r²SCAN's. The spectrum is of independent electrons on a finer mesh, with the empty bands raised by HSE06's shift. Tauc's line is fitted where α is 30,000 to 200,000 per cm, and no gap is given where it ends well below the cells' lowest transitions. The index is at 633 nm, from ε∞ in a finite field, with that spectrum's dispersion.", "check_against_measurements": {"summary": "Against measurements on dense films and bulk glasses of oxides and oxynitrides, this method's mean error, and its root-mean-square error in a change, were: density 1% low and 5% (45 cases); Young's modulus 18% low and 21% (29 cases); index 1% high and 3% (34 cases); dielectric constant κ 3% low and 37% (76 cases); Tauc gap 13% low and 23% (31 cases, and 1 with no value). Over amorphous materials of all sorts, they were 1% high and 2% for 50 bond lengths, and 1% high and 13% for 53 coordination numbers. No formation energy or thermal conductivity was compared.", "properties": {"density": {"bar": "met", "least_change_taken_as_resolved": "12%"}, "Young's modulus": {"bar": "missed, with an error in a change of 21% (23% among films), against a bar of 11% and 64% for predicting no change", "least_change_taken_as_resolved": "26%"}, "refractive index": {"bar": "missed, with an error in a change of 4.1% among films, against a bar of 3.5% and 19% for predicting no change", "least_change_taken_as_resolved": "7%"}, "dielectric constant κ": {"bar": "missed, with an error in a change of 37% (45% among films), against a bar of 15% and 90% for predicting no change", "least_change_taken_as_resolved": "57%"}, "Tauc gap": {"bar": "missed, with an error in a change of 23%, against a bar of 9% and 39% for predicting no change", "least_change_taken_as_resolved": "26%"}, "mean bond length": {"bar": "missed, with an error in a change of 2.7% among films, against a bar of 2% and 22% for predicting no change", "least_change_taken_as_resolved": "4%"}, "mean coordination number": {"bar": "missed, with an error in a change of 13% (15% among films), against a bar of 10% and 69% for predicting no change", "least_change_taken_as_resolved": "17%"}}}, "density_g_per_cm3": {"mean": 2.828, "standard_error": 0.02, "cells": 6}, "youngs_modulus_gpa": {"mean": 71.71, "standard_error": 3.245, "cells": 6}, "refractive_index": {"mean": 1.644, "standard_error": 0.004, "cells": 4}, "static_dielectric_constant": {"mean": 8.439, "standard_error": 0.263, "cells": 4}, "tauc_gap_ev": {"mean": 6.295, "standard_error": 0.038, "cells": 4}, "mean_coordination": {"mean": 5.013, "standard_error": 0.017, "cells": 6}, "mean_bond_length_angstrom": {"mean": 2.075, "standard_error": 0.003, "cells": 6}, "formation_energy_ev_per_atom": {"mean": -3.212, "standard_error": 0.005, "cells": 6}, "neighbours": {"Ca": {"O": {"number": 6.07, "median_distance_angstrom": 2.381}}, "O": {"Ca": {"number": 1.966, "median_distance_angstrom": 2.381}, "Si": {"number": 1.352, "median_distance_angstrom": 1.631}}, "Si": {"O": {"number": 4.0, "median_distance_angstrom": 1.631}}}, "spectrum": {"note": "Near and below the gap it includes the defect states that so fast a quench leaves.", "photon_energy_ev": [5.3, 5.8, 6.3, 6.8, 7.3, 7.8, 8.3, 8.8, 9.3], "epsilon_2": [0.0, 0.007, 0.031, 0.103, 0.28, 0.597, 1.022, 1.569, 2.121]}, "notes_on_the_results": {"remarks": ["HSE06's highest filled and lowest empty levels at Γ, which may be a defect's, lie 5.56, 5.62, 5.59, 5.70 eV apart in the cells. It puts the six levels on each side of the gap 1.19 eV further apart, on average, than r²SCAN does.", "Tauc's line is fitted to the cells' mean r²SCAN spectrum of independent electrons, raised by that much, where α is 30,000 to 200,000 cm⁻¹. α first reaches 10,000 cm⁻¹ at 6.50 eV and 100,000 cm⁻¹ at 7.70 eV.", "The cells' own indices are 1.636, 1.649, 1.652, 1.637, and those cells' mean density is 2.835 g/cm³."]}, "run_times": ["melt and quench on the learned potential PET-MAD-S 1.6, 6 runs (98 to 100 atoms): 3,432 to 4,576 s each on 4 vCPUs (AMD EPYC, Intel Xeon).", "r²SCAN+rVV10 relaxation in VASP, 6 runs (98 to 100 atoms): 260 to 556 s each on 16 vCPUs (AMD EPYC, Intel Xeon).", "r²SCAN response to a field in VASP, 4 runs (98 to 100 atoms): 833 to 2,297 s each on 16 vCPUs (AMD EPYC, Intel Xeon).", "r²SCAN+rVV10 force constants in VASP, 4 runs (98 to 100 atoms): 438 to 1,068 s each on 16 vCPUs (AMD EPYC, Intel Xeon).", "r²SCAN+rVV10 elastic constants in VASP, 6 runs (98 to 100 atoms): 647 to 1,082 s each on 16 vCPUs (AMD EPYC, Intel Xeon).", "HSE06 levels in VASP, 4 runs (98 to 100 atoms): 130 to 263 s each on 16 vCPUs (AMD EPYC, Intel Xeon).", "r²SCAN optical spectrum in VASP, 4 runs (98 to 100 atoms): 513 to 703 s each on 16 vCPUs (AMD EPYC, Intel Xeon)."]}